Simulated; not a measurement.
{"step": "Ir(C2H4)2(Cp)* → Ir(C2H4)2* + (Cp)*", "covered_by": "(Cp)*, 3 in the cell, or 1.9 a nm²", "abbreviations": {"Cp": "cyclopentadienyl, C5H5"}, "face": "Ir(111)", "about": "Part of a network of reactions for the thermal atomic layer deposition of Ir on itself. The slab was cut from the crystal at rev-vdW-DF2's lattice (a = 3.859 Å), and is 11.1 Å thick, with its lowest 67% of atoms held. In rev-vdW-DF2's tests of this slab with Cl, CO and an adatom, a finer k-mesh than the energies' moved an energy of adsorption by up to 0.02 eV (1.0%), a wider cell (where the site was the same) by 0.05 eV (2.3%), and more held layers by 0.06 eV (2.9%), where the percentages are of those energies' mean size.", "method": "Plane-wave PAW DFT in our DFT code. rev-vdW-DF2 made the structures and vibrations, from starts that learned potentials proposed, and r²SCAN+rVV10, optB88-vdW and RPBE are single points on those structures. optB88-vdW is close kin to rev-vdW-DF2, so their agreement shows little. RPBE has no dispersion, so it binds large fragments too weakly, to the slab and to each other. A star marks what is adsorbed. Energies are electronic, with no zero-point energy unless they say so. PET-MAD ran with D3 dispersion. The slab is Ir150, with its lowest 100 atoms held, in a cell of 1.61 nm² by 32.5 Å, with a dipole correction. Its k-mesh is 2×2 shifted for structures and 3×3 shifted for energies, which are extrapolated from a Gaussian smearing of 0.2 eV. Each energy had a search for lower electronic states. rev-vdW-DF2's also tested for a magnet, and the other methods have spin only where it found one. In a bond or a structure the slab's atoms are marked (s) and the layer's (l), and z is from the slab's highest atom under the layer alone. Atoms count as bonded within 1.22 times the sum of their covalent radii plus 0.1 Å, and hollows of different stacking aren't told apart. Wavenumbers are with the slab held still, so by the reduced mass the stretch of a bond to one of its atoms is too low, by up to about half where that atom is much the lighter. The layer is held still too, so the stretch of a heavy atom's bond to one of its light atoms can be several times too low. The layer's copies are spectators, and whatever the equation names is added to them. Every structure has that same count, which stay whole on the slab but are arranged anew, and its energy is taken against the layer alone, as its own search arranged it, which needn't be the lowest way. What is added can squeeze the spectators into the rest of a small cell, which can cost more than on a wide face at this coverage. Only a metal atom that is added, bare or in a complex, may bond to spectators, and not if one of its ligands is their like. Any other bond to one counts as another species, and so as another step. Whether such a layer would form, or last at a process's temperature, isn't tested here. Each reactant and product is at its lowest found, in a cell of its own with the whole layer. But Ir(C2H4)2(Cp)* was sought by landing the free molecule, so a lower form may lie behind a barrier. A path may pass through such a form, and the values still count from the given one.", "the_layer_alone_in_rev-vdW-DF2": {"copies_by_their_bonds": {"C to 1 Ir (×5)": 3}}, "search": "The learned potential PET-MAD began 32 scans, tried tops in 128 further arrangements of the spectators, and refined the lowest. DFT tried 2 of its lowest paths, and a lower one may exist. Moves between sites, of the spectators too, are taken to be faster than the step.", "known_errors": ["Against 15 barriers of small molecules on Ru, Rh, Ir and NiAl, derived from measurements (three are those of functionals that match molecular beams, one of them RPBE), the mean absolute error was 0.41 eV (46% of the mean size) in rev-vdW-DF2, 0.50 (55%) in r²SCAN+rVV10, 0.35 (39%) in optB88-vdW and 0.16 (18%) in RPBE. On average rev-vdW-DF2 put the 7 from the gas 0.56 eV (77%) too low, the 5 splittings on the surface 0.29 eV (31%) too low and the 3 recombinations 0.28 eV (22%) too high. In rev-vdW-DF2, 29 differences between them of over 0.2 eV (0.87 on average) were 58% off, and 86% had the right sign. So rev-vdW-DF2 missed our pass mark (0.2 eV and 25%, with differences under 50% off and 85% right in sign). RPBE met it. Trends between faces are barely tested. No measured case had a halogen, a precursor or a large ligand, or was on Mo or a silicide.", "In all 26 whole reactions that were checked against tabulated enthalpies (of metal halides, carbonyls and RuO₄), all four methods put the way from the gaseous precursor to the film too far uphill, by a mean 1.6 to 1.9 eV a molecule (47% to 57% of the mean size). Their spread doesn't show this error, and how it's shared among the steps is unknown.", "That check is of clean faces. Among spectators only two values were checked, water's binding among O on Ru and CO's barrier to burning among O on Rh (with 0.44 of a layer, against the measured 0.5), and the mean absolute error was 0.18 eV (20% of the mean size) in rev-vdW-DF2, 0.33 (37%) in r²SCAN+rVV10, 0.18 (21%) in optB88-vdW and 0.27 (30%) in RPBE. These are too few for a pass.", "A lower arrangement may exist. A fragment that is no step's reactant has seldom had such a start.", "Of 161 random states and tops on covered faces, a search twice as long from another seed found one lower by over 0.1 eV for 29 (18%), by 1.12 eV at most, and only a higher one for 25. It found one for 1 of the 2 that had none.", "In 14 random cases with no spin in the narrower cells, VASP's r²SCAN+rVV10 gave the saddles' heights over their two ends within 0.008 eV of this program's on average (1.0% of their mean size), and 0.04 eV at worst."], "outcome": "On the lowest proposed path DFT couldn't converge this step's saddle, so the barrier is only an estimate, which may be too high or too low. The top is no stationary point: DFT relaxed it with its reacting coordinates held where PET-MAD's path was highest, and with springs on any other bond within the adsorbate that was about to part. ", "in_rev-vdW-DF2": {"apart": {"Ir(C2H4)2(Cp)*": "no bond to the slab"}, "at_the_top": {"bonds_to_the_slab_Å": "none, and the nearest contact is 2.36 Å", "own_bonds_Å": {"Ir1–C2": 2.14, "Ir1–C5": 2.15, "C2–C5": 1.43, "Ir1–C8": 2.09, "Ir1–C11": 2.11, "C8–C11": 1.43, "Ir1–C14": 2.12, "Ir1–C16": 2.32, "C14–C16": 1.44, "C16–C18": 1.44, "C18–C20": 1.39, "Ir1–C22": 2.49, "C14–C22": 1.44, "C20–C22": 1.43}, "bader_charge_e": 0.03, "bader_charges_e": {"Ir1": 0.52, "C2": -0.08, "C5": -0.12, "C8": -0.13, "C11": -0.12, "C14": -0.16, "C16": -0.15, "C18": -0.04, "C20": -0.04, "C22": -0.07}, "work_function_eV": {"the_layer_alone": 4.04, "with_it": 3.78}, "wavenumbers_cm-1": "29 41 44 46 78 83 108 126 144 149 166 207 226 261 317 404 455 487 535 555 607 712 713 754 764 767 787 791 796 806 838 848 878 889 917 951 955 966 972 999 1030 1036 1100 1149 1160 1167 1172 1223 1305 1322 1372 1375 1396 1431 1439 1460 2802 2819 2917 2961 2997 3013 3017 3035 3037 3093 3107 3121 3140", "to_the_nearest_spectators_Å": ["H15–H(l) 2.24", "H10–H(l) 2.26", "C16–H(l) 2.67"]}}, "notes": ["Ir(C2H4)2(Cp)* is bound differently on the clean face (C to 1 Ir), so the two faces' values are of unlike states.", "The clean face's top is no saddle.", "The two faces' tops are bound in unlike ways, so their difference includes a change of path.", "In RPBE the reactant lies above the free molecule at this structure, so barriers and rates from that state mean little there."], "doubts": ["The barrier to getting through the layer from the gas has no estimate here, and may be what limits this step."], "run_times": ["a search for a fragment's layers with the learned potential PET-MAD (230 atoms): 4,885 s on 16 vCPUs (AMD EPYC).", "anneals by molecular dynamics, and relaxations with a learned potential, and not DFT (180 atoms): 146 s on one shared H100.", "relaxations with a learned potential, and not DFT (180 atoms): 1 s on one shared H100.", "rev-vdW-DF2 relaxation of a slab in our DFT code, 4 runs (180 atoms): 257 to 403 s each on 16 vCPUs (AMD EPYC, Intel Xeon).", "a run of our DFT code that needed more memory, 2 runs (180 atoms): 338 to 435 s each on 16 vCPUs (AMD EPYC).", "rev-vdW-DF2 single point on a slab in our DFT code, with a search for lower electronic states, 3 runs (180 to 203 atoms): 884 to 5,528 s each on 32 vCPUs (AMD EPYC, Intel Xeon).", "a search for a fragment's poses with the learned potential PET-MAD (173 atoms): 1,392 s on 16 vCPUs (AMD EPYC).", "a search for a step's saddles with the learned potential PET-MAD, 2 runs (173 to 203 atoms): 3,758 to 6,210 s each on 16 vCPUs (AMD EPYC).", "a search for a fragment's poses among spectators with the learned potential PET-MAD (203 atoms): 697 s on 16 vCPUs (AMD EPYC).", "rev-vdW-DF2 search for a saddle and its ends in our DFT code, with the learned potential PET-MAD choosing the steps (203 atoms): 20,761 s on 16 vCPUs (Intel Xeon).", "r²SCAN+rVV10 single point on a slab in our DFT code, with a search for lower electronic states (180 atoms): 1,523 s on 16 vCPUs (Intel Xeon).", "optB88-vdW single point on a slab in our DFT code, with a search for lower electronic states (180 atoms): 271 s on 16 vCPUs (AMD EPYC).", "RPBE single point on a slab in our DFT code, with a search for lower electronic states (180 atoms): 301 s on 16 vCPUs (AMD EPYC).", "rev-vdW-DF2 single point on a slab in our DFT code, with a search for lower electronic states (180 atoms): 192 s on 16 vCPUs (Intel Xeon).", "r²SCAN+rVV10 single point on a slab in our DFT code, with a search for lower electronic states (203 atoms): 451 s on 32 vCPUs (AMD EPYC).", "optB88-vdW single point on a slab in our DFT code, with a search for lower electronic states (203 atoms): 185 s on 32 vCPUs (AMD EPYC).", "RPBE single point on a slab in our DFT code, with a search for lower electronic states (203 atoms): 126 s on 32 vCPUs (AMD EPYC).", "rev-vdW-DF2 force constants of an adsorbate by finite differences in our DFT code, 4 runs (203 atoms): 2,641 to 7,055 s each on 16 vCPUs (Intel Xeon)."]}